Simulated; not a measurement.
{"formula": "CaPd2Si2", "space_group": "I4/mmm", "property": "phonon spectrum", "method": {"name": "harmonic phonons by finite displacements in r²SCAN", "program": "The DFT code for the forces and phonopy 4.13 for the interpolation, with our own scripts for the force constants and sums", "known_error": "In our tests on crystals that r²SCAN makes metals without moments, the entropy at 298 K was typically 2% from the measured one and at worst 13% too low (13 crystals), the highest optical frequency at Γ, without any longitudinal shift, typically 4% and at worst 14% (14), and the zone's boundary wasn't tested."}, "notes": ["The force constants are from frozen waves at 10 distinct wavevectors, on a superlattice that is at least 11 Å across.", "The electrons are smeared by 0.15 eV, which weakens any anomaly that comes from the Fermi surface.", "The sums over the modes are given whether or not the crystal survives to each temperature, and leave out anharmonicity, thermal expansion and the electrons' part.", "The k-points can move a metal's low modes far: in our tests a denser mesh raised one by half in one metal, and made a large imaginary one real in another.", "An instability that the Fermi surface causes between the calculated wavevectors could be missed, as could a weak one to a uniform strain.", "The Debye temperature is that of a Debye spectrum with the same mean frequency, and can lie far from the usual one, which rests on the sound waves.", "The dispersion's lines are in the reciprocal axes of the conventional cell, and run from Γ up to the wave that doubles the primitive cell. A point with * is interpolated, which is least sure for the lowest branches, and can make a real mode imaginary.", "Wavevectors q are in the reciprocal axes of the conventional cell."], "values": {"has_imaginary_modes": false, "highest_frequency_cm-1": 374, "optical_frequencies_at_gamma_cm-1": [112, 128, 128, 163, 163, 192, 274, 292, 292, 296, 296, 374], "frequencies_at_zone_boundary_cm-1": {"q = (0, 0, 1)": [78, 78, 115, 120, 120, 128, 156, 156, 179, 270, 284, 284, 289, 289, 348], "q = (1/2, 0, 1/2)": [90, 91, 92, 115, 124, 125, 171, 173, 185, 253, 279, 286, 291, 293, 373], "q = (1/2, 1/2, 0)": [103, 117, 117, 118, 122, 161, 164, 168, 184, 256, 283, 285, 293, 310, 346]}, "dispersion_cm-1": {"(ζ, 0, 0)": {"ζ = 0": [0, 0, 0, 112, 128, 128, 163, 163, 192, 274, 292, 292, 296, 296, 374], "ζ = 1/4*": [50, 58, 92, 117, 120, 126, 167, 170, 184, 265, 282, 285, 295, 301, 372], "ζ = 1/2": [88, 92, 94, 111, 121, 130, 172, 173, 185, 251, 280, 281, 290, 301, 370], "ζ = 3/4*": [78, 87, 109, 112, 116, 129, 163, 171, 176, 260, 285, 288, 290, 295, 360], "ζ = 1": [78, 78, 115, 120, 120, 128, 156, 156, 179, 270, 284, 284, 289, 289, 348]}, "(ζ, ζ, 0)": {"ζ = 0": [0, 0, 0, 112, 128, 128, 163, 163, 192, 274, 292, 292, 296, 296, 374], "ζ = 1/8*": [42, 43, 65, 114, 117, 134, 164, 168, 188, 270, 284, 290, 296, 300, 372], "ζ = 1/4": [78, 79, 101, 115, 118, 143, 164, 177, 180, 260, 279, 287, 294, 304, 365], "ζ = 3/8*": [99, 101, 108, 120, 135, 151, 164, 170, 181, 255, 285, 287, 298, 299, 353], "ζ = 1/2": [103, 117, 117, 118, 122, 161, 164, 168, 184, 256, 283, 285, 293, 310, 346]}, "(0, 0, ζ)": {"ζ = 0": [0, 0, 0, 112, 128, 128, 163, 163, 192, 274, 292, 292, 296, 296, 374], "ζ = 1/4*": [26, 26, 46, 113, 128, 128, 162, 162, 191, 274, 291, 291, 296, 296, 370], "ζ = 1/2": [50, 50, 87, 114, 127, 127, 160, 160, 187, 273, 289, 289, 295, 295, 362], "ζ = 3/4*": [70, 70, 115, 117, 123, 123, 158, 158, 181, 271, 286, 286, 291, 291, 352], "ζ = 1": [78, 78, 115, 120, 120, 128, 156, 156, 179, 270, 284, 284, 289, 289, 348]}}, "density_of_states": {"bin_width_cm-1": 20, "percent_of_modes": [0, 0, 1, 4, 8, 16, 9, 3, 14, 5, 0, 0, 5, 4, 20, 5, 0, 2, 4]}, "mean_frequency_cm-1": 196, "mean_frequency_by_element_cm-1": {"Ca": 174, "Pd": 124, "Si": 280}, "debye_temperature_of_the_mean_frequency_K": 376, "widest_gap_cm-1": 59, "branch_groups": [{"branches": 9, "range_cm-1": [0, 192], "kinetic_energy_percent": {"Pd": 61, "Ca": 32}}, {"branches": 5, "range_cm-1": [251, 310], "kinetic_energy_percent": {"Si": 88}}, {"branches": 1, "range_cm-1": [340, 374], "kinetic_energy_percent": {"Si": 98}}], "zero_point_energy_meV_per_atom": 36.5, "vibrational_free_energy_meV_per_atom": {"50 K": 36, "100 K": 33, "200 K": 17, "298 K": -10, "600 K": -133, "1000 K": -356}, "vibrational_entropy_J_per_K_mol_atoms": {"50 K": 2.5, "100 K": 9.3, "200 K": 21.5, "298 K": 30.3, "600 K": 46.9, "1000 K": 59.5}, "isochoric_heat_capacity_J_per_K_mol_atoms": {"50 K": 5.9, "100 K": 13.9, "200 K": 20.8, "298 K": 22.9, "600 K": 24.4, "1000 K": 24.7}, "isochoric_specific_heat_at_298_K_J_per_g_K": 0.37, "mean_on_site_force_constant_N_per_m": {"Ca": 74, "Pd": 114, "Si": 137}, "rms_displacement_along_one_axis_at_298_K_Å": {"Ca": 0.088, "Pd": 0.082, "Si": 0.081}, "rms_displacement_along_one_axis_at_0_K_Å": {"Ca": 0.05, "Pd": 0.038, "Si": 0.05}, "rms_displacement_by_axis_at_298_K_Å": {"Ca": {"c": 0.087, "perpendicular to c": 0.088}, "Pd": {"c": 0.082, "perpendicular to c": 0.082}, "Si": {"c": 0.08, "perpendicular to c": 0.081}}}, "structure": {"cell": {"a": 4.189, "c": 9.893}, "sites": [["Ca", "2a", 0, 0, 0], ["Pd", "4d", 0, 0.5, 0.25], ["Si", "4e", 0, 0, 0.3792]], "relaxed_in": "r²SCAN", "starting_structure": "a calculated one from the Materials Project"}, "ground_state": {"method": "r²SCAN", "program": "dft", "energy_above_hull_meV_per_atom": 0, "magnetic_order": "none"}, "notes_on_the_results": {"notes": ["The zone's boundary is listed only where a wave doubles the cell. The softest mode there has 88% of its kinetic energy on Pd and 12% on Si, and moves the atoms mostly perpendicular to c. Pd moves furthest."]}, "run_times": {"this_property": ["r²SCAN single point (5 atoms, 1,152 k-points): 12 s on 4 vCPUs (AMD EPYC).", "r²SCAN single point, 35 runs: from 13 s (5 atoms, 1,152 k-points) to 58 s (20 atoms, 288 k-points) on 16 vCPUs (AMD EPYC), summing to 22 min.", "phonopy, phonon spectrum and thermal properties from given force constants (5 atoms): 1 s on 4 vCPUs (AMD EPYC).", "phonopy, phonon density of states from given force constants (5 atoms): 2 s on 4 vCPUs (AMD EPYC).", "phonopy, phonon dispersion from given force constants (5 atoms): 1 s on 4 vCPUs (AMD EPYC).", "Together these used 5.8 vCPU-hours."]}}